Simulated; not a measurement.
{"formula": "FrNiTiOF5", "space_group": "Imma", "property": "orbital make-up of the electronic states", "method": {"name": "r²SCAN+U (U = 2.4 eV on Ni and 1.4 eV on Ti), with Löwdin's projections of the states", "program": "our DFT code", "known_error": "In our tests on eleven compounds of Cr to Ni, VASP's U, which acts on other orbitals than our DFT code's, gave the d states 1 to 9 points more of the valence edge, in one made the lowest empty state another band's, and moved the d states' centre up by up to 0.4 eV and the anion's p down by up to 0.6 in the five where those were compared, while another choice of orbitals often changes a share by 10 to 60% of itself."}, "notes": ["Our DFT code projects the states on free atoms' orbitals, made orthogonal by Löwdin's method, and our own script averages over energy, so counts and shares are approximate.", "A shell's centre is the mean energy of the middle 80% of its filled states, over all its element's atoms, and its marks are the means around their 10% and 90% points. Its count includes its share of the bonds, so a formally empty shell has one too.", "What a shell has below the lowest energy that is counted, as in the 2s bands of N, O and F, is left out, so its count can be short.", "Energies are from the valence-band top, and states are counted down to −12 eV. A shell may have gaps between its marks, so its centre is a mean and needn't be a level. Weight in a distant band can pull a mark far out, and the centre too.", "The U lowers the filled states of the shell that it acts on and raises the empty ones, so these figures depend on its size.", "The shares of the highest filled and the lowest empty state are means over any states that are degenerate with them. Those within 0.3 eV can differ, since a flatter band nearby can outweigh that state.", "The rest of the states lies in shells that aren't named, such as most elements' outer s, or in no orbital, as between the atoms. Most metals' empty p shells aren't projected on, so their neighbours' counts and shares take in part of that weight.", "The values leave out spin–orbit coupling.", "The remaining notes are on the crystal's structure and ground state.", "Nearly all the compounds of Fr from which the hull is built are copies of like elements' compounds, so a missing competing phase is likelier than usual.", "In our tests on five chlorides and bromides, the gap in r²SCAN with a U was up to 1.5 eV too narrow. We have tested no fluoride, whose gap may be several eV too narrow.", "r²SCAN+U can choose the wrong magnetic order, or give one to a crystal that really has none."], "values": {"filled_shells": {"Ni 3d": {"electrons_per_atom": 8.1, "centre_eV": -1.71, "lower_mark_eV": -4.8, "upper_mark_eV": -0.3}, "Ti 3d": {"electrons_per_atom": 1.8, "centre_eV": -3.24, "lower_mark_eV": -5.2, "upper_mark_eV": -0.6}, "O 2p": {"electrons_per_atom": 4.9, "centre_eV": -1.06, "lower_mark_eV": -3.6, "upper_mark_eV": -0.2}, "F 2p": {"electrons_per_atom": 5.7, "centre_eV": -3.31, "lower_mark_eV": -5.1, "upper_mark_eV": -1.3}}, "shares_within_0.3_eV_of_the_valence_band_top_percent": {"Ni 3d": 37, "O 2p": 35, "F 2p": 26, "Ti 3d": 1, "the rest": 2}, "shares_within_0.3_eV_of_the_conduction_band_bottom_percent": {"Ti 3d": 89, "F 2p": 6, "Ni 3d": 2, "O 2p": 2, "the rest": 1}, "shares_of_the_highest_filled_state_percent": {"Ni 3d": 48, "F 2p": 37, "O 2p": 13, "the rest": 2}, "shares_of_the_lowest_empty_state_percent": {"Ti 3d": 90, "F 2p": 6, "Ni 3d": 3, "the rest": 1}}, "structure": {"cell": {"a": 7.205, "b": 7.374, "c": 10.466}, "sites": [["Fr", "4e", 0, 0.25, 0.6201], ["Ni", "4a", 0, 0, 0], ["Ti", "4c", 0.25, 0.25, 0.25], ["O", "4e", 0, 0.25, 0.2945], ["F", "4e", 0, 0.25, 0.9294], ["F", "16j", 0.2042, 0.0634, 0.1237]], "relaxed_in": "r²SCAN+U (U = 2.4 eV on Ni and 1.4 eV on Ti)", "starting_structure": "a guess, made by putting other elements into another crystal's structure, with its cell estimated from like compounds, by learned potentials and a fit to DFT's volumes"}, "ground_state": {"method": "r²SCAN+U", "program": "our DFT code", "energy_above_hull_meV_per_atom": 14, "magnetic_order": "antiferromagnetic"}, "run_times": {"this_property": ["Our DFT code, r²SCAN+U single point with density of states (36 atoms, 48 k-points, 384-point k-mesh for the density of states, spin-polarised): 6.9 min on 16 vCPUs (Intel Xeon)."]}}